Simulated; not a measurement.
{"series": "CH₃, at the dangling bond that H106 leaves in a stack of SiO₂ on Si(001) (model 3), and in stacks of the same bonding, by the channel's share of Ge", "what_changes": "the channel's share of Ge", "about": "These values are gathered from the members' own records, and the series may have further members that aren't given here. A pair of members is compared in the methods that have both. The methods disagree on it if two put it in opposite orders, each by more than any stated margin, and it's otherwise too close to tell if one is within that margin. Signs are counted likewise. A percentage is null where the mean size is within the margin. Agreement between methods doesn't show that they're right.", "quantities": [{"quantity": "the binding energy against the free atoms or radicals, in eV, with the Fermi level at mid-gap in the material that each member names", "methods_and_checks": [{"for": ["0%: a dangling bond on Si, backed by three Si (a centre of the Pb family), with Si"], "about": "Plane-wave PAW DFT, with waves that fade out about a cutoff of 510 eV and end at 561, the one k-point (¼, ¼, ¼) and 0.01 eV of Gaussian smearing. The meta-GGA r²SCAN and the screened hybrid HSE06 each relaxed all the atoms, at a fixed lattice. The learned potential PET-MAD proposed the forms. Each defect is in its lowest held charge, and a group such as OH is whole unless a note says otherwise. A layer's band edges are calculated apart, in the same functional on a k-mesh, and lined up by the potential at its inner atoms. They are the bulk material's, and lack a thin layer's confinement, though a monolayer's are those of the lone sheet. A crystal's have r²SCAN's shift from spin–orbit coupling, which nothing else has, and a glass's lie in the tails of its bands. Against 10 measured activation energies of H₂'s reaction with dangling bonds and of the H's loss, with zero-point terms, HSE06 was 0.35 eV off on average (16% of their size). That missed our marks, but beat predicting no change between like cases. The others' mean misses were: HISS 0.36 eV (17%), r²SCAN 0.39 eV (18%). At the Si and Ge of a channel, its barriers counted from H₂ in the gas were on average 0.33 eV too low (21%), and its energies to free an H atom 0.48 eV too high (18%). Some of the measured barriers count from H₂ dissolved in the oxide, which could move that first error by 0.1 eV (6%) either way. Those are all in Si, SiGe, SiC or SiO₂, and no other material's, passivant's or step's energy was checked. r²SCAN's anharmonic X–H stretches were on average 2.6% from 12 measured ones, some of them on free surfaces. That failed our check, as it did no better between like cases than predicting no change. Against 10 measured levels of dangling bonds at Si and SiC under SiO₂, HSE06 was 0.58 eV off on average (28% of the gap). That failed our check, as it did no better between like cases than predicting no change. On Si its +1/0 levels were on average 0.31 eV too low (28%), and its 0/−1 levels 0.13 eV too high (12%). On SiC those of a C adatom over a second-layer C, which may not be the measured centre, were 2.01 eV too high (62%). Against 46 measured levels of main-group defects in bulk crystals, placed in the middle of such stacks' channels, HSE06 gave a value for 43, and was 0.13 eV off on average (7% of the gap). That missed our marks, but beat predicting no change between like cases. Against 24 measured levels of transition metals placed likewise, HSE06 was 0.18 eV off on average (13% of the gap). That passed our check. Against 9 measured levels in insulators, which are less surely assigned, HSE06 gave a value for 7, and was 0.54 eV off on average (8% of the insulator's calculated gap), mostly too low. That missed our marks, but beat predicting no change between like cases. Against 36 measured valence offsets at insulators, HSE06 was 0.73 eV off on average (36% of their size), mostly too low. That missed our marks, but beat predicting no change between like cases. HSE06's isotropic hyperfine couplings were a median of 22% from 9 measured ones. That missed our marks, but beat predicting no change between like cases. For SiO₂ on Si(001) (model 3), the HSE06 barrier for holes from Si into amorphous SiO₂, as a mean over its interfaces, is 0.69 eV (15%) under the median of 4 laboratories' measurements. For SiO₂ on Si(001) (model 3), the HSE06 barrier for electrons from the valence edge of Si into amorphous SiO₂, as a mean over its interfaces, is 0.55 eV (13%) under the median of 2 laboratories' measurements. On SiO₂ on Si(001) (model 3): The disorder of so small a cell leaves a built-in field of about 0.5 V/nm in the film, in HSE06, which shifts its levels with depth."}, {"for": ["25%: a dangling bond on Si, backed by two Si and one Ge (a centre of the Pb family), with Si₀.₇₅Ge₀.₂₅"], "about": "Plane-wave PAW DFT, with waves that fade out about a cutoff of 510 eV and end at 561, the one k-point (¼, ¼, ¼) and 0.01 eV of Gaussian smearing. The meta-GGA r²SCAN and the screened hybrid HSE06 each relaxed all the atoms, at a fixed lattice. The learned potential PET-MAD proposed the forms. Each defect is in its lowest held charge, and a group such as OH is whole unless a note says otherwise. A layer's band edges are calculated apart, in the same functional on a k-mesh, and lined up by the potential at its inner atoms. They are the bulk material's, and lack a thin layer's confinement, though a monolayer's are those of the lone sheet. A crystal's have r²SCAN's shift from spin–orbit coupling, which nothing else has, and a glass's lie in the tails of its bands. Against 10 measured activation energies of H₂'s reaction with dangling bonds and of the H's loss, with zero-point terms, HSE06 was 0.35 eV off on average (16% of their size). That missed our marks, but beat predicting no change between like cases. The others' mean misses were: HISS 0.36 eV (17%), r²SCAN 0.39 eV (18%). At the Si and Ge of a channel, its barriers counted from H₂ in the gas were on average 0.33 eV too low (21%), and its energies to free an H atom 0.48 eV too high (18%). Some of the measured barriers count from H₂ dissolved in the oxide, which could move that first error by 0.1 eV (6%) either way. Those are all in Si, SiGe, SiC or SiO₂, and no other material's, passivant's or step's energy was checked. r²SCAN's anharmonic X–H stretches were on average 2.6% from 12 measured ones, some of them on free surfaces. That failed our check, as it did no better between like cases than predicting no change. Against 10 measured levels of dangling bonds at Si and SiC under SiO₂, HSE06 was 0.58 eV off on average (28% of the gap). That failed our check, as it did no better between like cases than predicting no change. On Si its +1/0 levels were on average 0.31 eV too low (28%), and its 0/−1 levels 0.13 eV too high (12%). On SiC those of a C adatom over a second-layer C, which may not be the measured centre, were 2.01 eV too high (62%). Against 46 measured levels of main-group defects in bulk crystals, placed in the middle of such stacks' channels, HSE06 gave a value for 43, and was 0.13 eV off on average (7% of the gap). That missed our marks, but beat predicting no change between like cases. Against 24 measured levels of transition metals placed likewise, HSE06 was 0.18 eV off on average (13% of the gap). That passed our check. Against 9 measured levels in insulators, which are less surely assigned, HSE06 gave a value for 7, and was 0.54 eV off on average (8% of the insulator's calculated gap), mostly too low. That missed our marks, but beat predicting no change between like cases. Against 36 measured valence offsets at insulators, HSE06 was 0.73 eV off on average (36% of their size), mostly too low. That missed our marks, but beat predicting no change between like cases. HSE06's isotropic hyperfine couplings were a median of 22% from 9 measured ones. That missed our marks, but beat predicting no change between like cases. On SiO₂ on strained Si₀.₇₅Ge₀.₂₅(001): The disorder of so small a cell leaves a built-in field of about 0.5 V/nm in the film, in HSE06, which shifts its levels with depth. The alloy's order has two planes of pure Si and two of half Ge in turn, which a trend with depth will follow. The three planes beside interface 2 have no Ge."}], "members": [{"member": "0%: a dangling bond on Si, backed by three Si (a centre of the Pb family), with Si", "note": "The stack was built round an H atom at this site, so a larger passivant may have less room than one that was there as the insulator grew.", "HSE06": 2.94, "HISS": 2.98, "r²SCAN": 2.94}, {"member": "25%: a dangling bond on Si, backed by two Si and one Ge (a centre of the Pb family), with Si₀.₇₅Ge₀.₂₅", "note": "The stack was built round an H atom at this site, so a larger passivant may have less room than one that was there as the insulator grew.", "HSE06": 2.93, "HISS": 2.98, "r²SCAN": 2.93}], "agreement": {"margin": 0.05, "all methods": {"on_each_member's_sign": {"agree": 2, "disagree": 0}, "on_each_pair's_order": {"agree": 0, "disagree": 0, "too_close_to_tell": 1}}, "HISS against HSE06": {"on_each_member's_sign": {"agree": 2, "disagree": 0}, "on_each_pair's_order": {"agree": 0, "disagree": 0, "too_close_to_tell": 1}, "mean_difference": 0.045, "mean_absolute_difference_as_percent_of_the_mean_size": 1.5, "mean_absolute_difference_in_changes_between_members_as_percent_of_their_mean_size": null}, "r²SCAN against HSE06": {"on_each_member's_sign": {"agree": 2, "disagree": 0}, "on_each_pair's_order": {"agree": 0, "disagree": 0, "too_close_to_tell": 1}, "mean_difference": 0.0, "mean_absolute_difference_as_percent_of_the_mean_size": 0.0, "mean_absolute_difference_in_changes_between_members_as_percent_of_their_mean_size": null}}}, {"quantity": "the energy that passivation takes up, in eV, with atoms exchanged with their elements and the Fermi level at mid-gap in the material that each member names", "methods_and_checks": [{"for": ["0%: a dangling bond on Si, backed by three Si (a centre of the Pb family), with Si"], "about": "Plane-wave PAW DFT, with waves that fade out about a cutoff of 510 eV and end at 561, the one k-point (¼, ¼, ¼) and 0.01 eV of Gaussian smearing. The meta-GGA r²SCAN and the screened hybrid HSE06 each relaxed all the atoms, at a fixed lattice. The learned potential PET-MAD proposed the forms. Each defect is in its lowest held charge, and a group such as OH is whole unless a note says otherwise. A layer's band edges are calculated apart, in the same functional on a k-mesh, and lined up by the potential at its inner atoms. They are the bulk material's, and lack a thin layer's confinement, though a monolayer's are those of the lone sheet. A crystal's have r²SCAN's shift from spin–orbit coupling, which nothing else has, and a glass's lie in the tails of its bands. Against 10 measured activation energies of H₂'s reaction with dangling bonds and of the H's loss, with zero-point terms, HSE06 was 0.35 eV off on average (16% of their size). That missed our marks, but beat predicting no change between like cases. The others' mean misses were: HISS 0.36 eV (17%), r²SCAN 0.39 eV (18%). At the Si and Ge of a channel, its barriers counted from H₂ in the gas were on average 0.33 eV too low (21%), and its energies to free an H atom 0.48 eV too high (18%). Some of the measured barriers count from H₂ dissolved in the oxide, which could move that first error by 0.1 eV (6%) either way. Those are all in Si, SiGe, SiC or SiO₂, and no other material's, passivant's or step's energy was checked. r²SCAN's anharmonic X–H stretches were on average 2.6% from 12 measured ones, some of them on free surfaces. That failed our check, as it did no better between like cases than predicting no change. Against 10 measured levels of dangling bonds at Si and SiC under SiO₂, HSE06 was 0.58 eV off on average (28% of the gap). That failed our check, as it did no better between like cases than predicting no change. On Si its +1/0 levels were on average 0.31 eV too low (28%), and its 0/−1 levels 0.13 eV too high (12%). On SiC those of a C adatom over a second-layer C, which may not be the measured centre, were 2.01 eV too high (62%). Against 46 measured levels of main-group defects in bulk crystals, placed in the middle of such stacks' channels, HSE06 gave a value for 43, and was 0.13 eV off on average (7% of the gap). That missed our marks, but beat predicting no change between like cases. Against 24 measured levels of transition metals placed likewise, HSE06 was 0.18 eV off on average (13% of the gap). That passed our check. Against 9 measured levels in insulators, which are less surely assigned, HSE06 gave a value for 7, and was 0.54 eV off on average (8% of the insulator's calculated gap), mostly too low. That missed our marks, but beat predicting no change between like cases. Against 36 measured valence offsets at insulators, HSE06 was 0.73 eV off on average (36% of their size), mostly too low. That missed our marks, but beat predicting no change between like cases. HSE06's isotropic hyperfine couplings were a median of 22% from 9 measured ones. That missed our marks, but beat predicting no change between like cases. For SiO₂ on Si(001) (model 3), the HSE06 barrier for holes from Si into amorphous SiO₂, as a mean over its interfaces, is 0.69 eV (15%) under the median of 4 laboratories' measurements. For SiO₂ on Si(001) (model 3), the HSE06 barrier for electrons from the valence edge of Si into amorphous SiO₂, as a mean over its interfaces, is 0.55 eV (13%) under the median of 2 laboratories' measurements. On SiO₂ on Si(001) (model 3): The disorder of so small a cell leaves a built-in field of about 0.5 V/nm in the film, in HSE06, which shifts its levels with depth."}, {"for": ["25%: a dangling bond on Si, backed by two Si and one Ge (a centre of the Pb family), with Si₀.₇₅Ge₀.₂₅"], "about": "Plane-wave PAW DFT, with waves that fade out about a cutoff of 510 eV and end at 561, the one k-point (¼, ¼, ¼) and 0.01 eV of Gaussian smearing. The meta-GGA r²SCAN and the screened hybrid HSE06 each relaxed all the atoms, at a fixed lattice. The learned potential PET-MAD proposed the forms. Each defect is in its lowest held charge, and a group such as OH is whole unless a note says otherwise. A layer's band edges are calculated apart, in the same functional on a k-mesh, and lined up by the potential at its inner atoms. They are the bulk material's, and lack a thin layer's confinement, though a monolayer's are those of the lone sheet. A crystal's have r²SCAN's shift from spin–orbit coupling, which nothing else has, and a glass's lie in the tails of its bands. Against 10 measured activation energies of H₂'s reaction with dangling bonds and of the H's loss, with zero-point terms, HSE06 was 0.35 eV off on average (16% of their size). That missed our marks, but beat predicting no change between like cases. The others' mean misses were: HISS 0.36 eV (17%), r²SCAN 0.39 eV (18%). At the Si and Ge of a channel, its barriers counted from H₂ in the gas were on average 0.33 eV too low (21%), and its energies to free an H atom 0.48 eV too high (18%). Some of the measured barriers count from H₂ dissolved in the oxide, which could move that first error by 0.1 eV (6%) either way. Those are all in Si, SiGe, SiC or SiO₂, and no other material's, passivant's or step's energy was checked. r²SCAN's anharmonic X–H stretches were on average 2.6% from 12 measured ones, some of them on free surfaces. That failed our check, as it did no better between like cases than predicting no change. Against 10 measured levels of dangling bonds at Si and SiC under SiO₂, HSE06 was 0.58 eV off on average (28% of the gap). That failed our check, as it did no better between like cases than predicting no change. On Si its +1/0 levels were on average 0.31 eV too low (28%), and its 0/−1 levels 0.13 eV too high (12%). On SiC those of a C adatom over a second-layer C, which may not be the measured centre, were 2.01 eV too high (62%). Against 46 measured levels of main-group defects in bulk crystals, placed in the middle of such stacks' channels, HSE06 gave a value for 43, and was 0.13 eV off on average (7% of the gap). That missed our marks, but beat predicting no change between like cases. Against 24 measured levels of transition metals placed likewise, HSE06 was 0.18 eV off on average (13% of the gap). That passed our check. Against 9 measured levels in insulators, which are less surely assigned, HSE06 gave a value for 7, and was 0.54 eV off on average (8% of the insulator's calculated gap), mostly too low. That missed our marks, but beat predicting no change between like cases. Against 36 measured valence offsets at insulators, HSE06 was 0.73 eV off on average (36% of their size), mostly too low. That missed our marks, but beat predicting no change between like cases. HSE06's isotropic hyperfine couplings were a median of 22% from 9 measured ones. That missed our marks, but beat predicting no change between like cases. On SiO₂ on strained Si₀.₇₅Ge₀.₂₅(001): The disorder of so small a cell leaves a built-in field of about 0.5 V/nm in the film, in HSE06, which shifts its levels with depth. The alloy's order has two planes of pure Si and two of half Ge in turn, which a trend with depth will follow. The three planes beside interface 2 have no Ge."}], "members": [{"member": "0%: a dangling bond on Si, backed by three Si (a centre of the Pb family), with Si", "note": "The stack was built round an H atom at this site, so a larger passivant may have less room than one that was there as the insulator grew.", "HSE06": -1.83, "HISS": -1.99, "r²SCAN": -1.84}, {"member": "25%: a dangling bond on Si, backed by two Si and one Ge (a centre of the Pb family), with Si₀.₇₅Ge₀.₂₅", "note": "The stack was built round an H atom at this site, so a larger passivant may have less room than one that was there as the insulator grew.", "HSE06": -1.82, "HISS": -1.98, "r²SCAN": -1.83}], "agreement": {"margin": 0.05, "all methods": {"on_each_member's_sign": {"agree": 2, "disagree": 0}, "on_each_pair's_order": {"agree": 0, "disagree": 0, "too_close_to_tell": 1}}, "HISS against HSE06": {"on_each_member's_sign": {"agree": 2, "disagree": 0}, "on_each_pair's_order": {"agree": 0, "disagree": 0, "too_close_to_tell": 1}, "mean_difference": -0.16, "mean_absolute_difference_as_percent_of_the_mean_size": 8.8, "mean_absolute_difference_in_changes_between_members_as_percent_of_their_mean_size": null}, "r²SCAN against HSE06": {"on_each_member's_sign": {"agree": 2, "disagree": 0}, "on_each_pair's_order": {"agree": 0, "disagree": 0, "too_close_to_tell": 1}, "mean_difference": -0.01, "mean_absolute_difference_as_percent_of_the_mean_size": 0.5, "mean_absolute_difference_in_changes_between_members_as_percent_of_their_mean_size": null}}}]}